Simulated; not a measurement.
{"formula": "C18H19BrO2", "space_group": "P2_1", "property": "refractive index and optical absorption", "method": {"name": "r²SCAN+rVV10 by independent particles, moved to HSE06's gap, without excitons, local fields, phonons or spin–orbit coupling", "program": "dft", "known_error": "In our tests on three crystals of molecules or rare-gas atoms the refractive index was 6 to 9% too high, partly because their relaxed cells are denser than the measured ones."}, "notes": ["Local fields, which are strong in a molecule or a molecular ion, would lower the index most along its bonds, and can halve the birefringence, though they hardly changed a carbonate's.", "The onsets rest on HSE06's gap, which is too narrow in such crystals, and leave out excitons, which lower a real edge and so take back much of that error, or reverse it. In our two tests, that gap lay 0.3 and 0.4 eV above the measured edge of absorption.", "Coordinates of k are in the reciprocal axes of the conventional cell.", "The remaining notes are on the crystal's structure and ground state.", "In a crystal of molecules, the gap in r²SCAN+rVV10 was typically 35 to 45% narrower than by G₀W₀ in our tests."], "structure": {"cell": {"a": 8.084, "b": 6.391, "c": 13.901, "beta": 94.44}, "sites": [["C", "2a", 0.0367, 0, 0.0505], ["C", "2a", 0.0448, 0.2867, 0.3727], ["C", "2a", 0.0758, 0.1637, 0.2041], ["C", "2a", 0.1026, 0.5749, 0.8047], ["C", "2a", 0.1336, 0.5168, 0.9118], ["C", "2a", 0.134, 0.3282, 0.4707], ["C", "2a", 0.1629, 0.0162, 0.1378], ["C", "2a", 0.1601, 0.1819, 0.3054], ["C", "2a", 0.1902, 0.8, 0.1844], ["C", "2a", 0.2247, 0.9768, 0.3471], ["C", "2a", 0.23, 0.1426, 0.5108], ["C", "2a", 0.2381, 0.8079, 0.2905], ["C", "2a", 0.274, 0.9763, 0.4517], ["C", "2a", 0.2774, 0.1415, 0.6096], ["C", "2a", 0.3679, 0.8125, 0.4959], ["C", "2a", 0.3668, 0.9751, 0.6516], ["C", "2a", 0.3607, 0.1156, 0.8092], ["C", "2a", 0.4117, 0.8087, 0.5937], ["H", "2a", -0.0022, 0.4336, 0.3406], ["H", "2a", 0.0635, 0.6872, 0.6192], ["H", "2a", 0.0459, 0.3777, 0.522], ["H", "2a", 0.0713, 0.319, 0.1709], ["H", "2a", 0.0755, 0.7082, 0.1709], ["H", "2a", 0.1086, 0.4371, 0.7586], ["H", "2a", 0.1929, 0.6879, 0.7821], ["H", "2a", 0.2017, 0.3711, 0.9265], ["H", "2a", 0.2011, 0.6394, 0.9532], ["H", "2a", 0.2205, 0.459, 0.4654], ["H", "2a", 0.2249, 0.1179, 0.8062], ["H", "2a", 0.2422, 0.2735, 0.6525], ["H", "2a", 0.2683, 0.2853, 0.3008], ["H", "2a", 0.2822, 0.7132, 0.1466], ["H", "2a", 0.2835, 0.6608, 0.3215], ["H", "2a", 0.4107, 0.6858, 0.4526], ["H", "2a", 0.4087, 0.072, 0.8817], ["H", "2a", 0.4071, 0.2706, 0.7911], ["H", "2a", 0.4806, 0.6786, 0.6268], ["O", "2a", 0.0668, 0.9835, 0.9671], ["O", "2a", 0.4164, 0.9593, 0.7467], ["Br", "2a", 0.3751, 0.1297, 0.1017]], "relaxed_in": "r²SCAN+rVV10", "starting_structure": "a measured one from the Crystallography Open Database"}, "values": {"refractive_index_at_long_wavelengths": 1.76, "electronic_permittivity": 3.11, "refractive_index_at_589_nm": 1.81, "refractive_index_at_589_nm_by_polarisation": {"at 5° from a": 1.7, "along b": 1.78, "nearly perpendicular to the ab plane": 1.94}, "birefringence_at_long_wavelengths": 0.199, "birefringence_at_589_nm": 0.245, "abbe_number": 23, "onset_of_direct_absorption_at_1_per_μm_eV": 3.81, "onset_above_band_gap_eV": 0.08, "onset_of_direct_absorption_at_10_per_μm_eV": 4.42, "direct_absorption_at_589_nm_per_μm": 0, "efficiency_of_an_ideal_solar_cell_0.5_μm_thick_by_direct_absorption_percent": 0.2}, "ground_state": {"method": "r²SCAN+rVV10", "program": "dft", "energy_above_hull_meV_per_atom": 169, "magnetic_order": "none"}, "notes_on_the_results": {"notes": ["Every transition is moved up by 0.91 eV, which makes the least direct gap 3.77 eV, as in HSE06. The band gap in HSE06 is 3.73 eV, and without phonons nothing is absorbed between the two.", "The transition across r²SCAN+rVV10's least direct gap, at the zone-boundary point k = (0.5, 0, −0.5), is weak: its Kane energy 2|p|²/m is 0.07 eV, as a mean over polarisations. The first transition at that point whose mean Kane energy is 1 eV or more lies 0.75 eV higher.", "Some polarisation reaches 1 per μm at 3.77 eV, and at 4.42 eV all of them do, a spread of 0.65 eV. The first polarisation lies at 19° from c and the last at 12° from a, 88° apart. In between, the strongest absorption falls back to 0.01 per μm, at 4.34 eV.", "Up to 11 eV, the mean ε₂, smoothed by 0.1 eV, has 5 peaks, of which the lowest in energy and the most prominent are 4.9 at 4.5 eV, 2.2 at 4.9 eV, 2.2 at 6.0 eV and 1.9 at 9.2 eV."]}, "run_times": {"this_property": ["HSE06 single point with band energies (80 atoms, 18 k-points, bands at 6 k-points): 45 s on 32 vCPUs (AMD EPYC).", "r²SCAN+rVV10 single point with independent-particle optics (80 atoms, 24 k-points, 12-point k-mesh for the optics, 291 bands, k·p interpolation between the k-points): 56 s on 16 vCPUs (AMD EPYC).", "r²SCAN+rVV10 single point with independent-particle optics (80 atoms, 24 k-points, 1 k-point for the optics, 109 empty bands): 40 s on 16 vCPUs (AMD EPYC).", "Together these used 50 vCPU-minutes."]}}